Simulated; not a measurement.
{"formula": "CaIBr", "space_group": "P2_1/m", "property": "band gap", "method": {"name": "HSE06, without phonons or spin–orbit coupling, but for the values that name the coupling", "program": "dft"}, "notes": ["HSE06's band edges were sought on its k-mesh, at points where the ground state's bands lie at or near their edges, and where its own levels pointed to a narrower gap. So a place that symmetry doesn't fix is usually taken from those bands, and is only rough.", "The change that spin–orbit coupling makes to the gap is from HSE06 made self-consistent with it.", "Coordinates of k are in the reciprocal axes of the conventional cell."], "structure": {"cell": {"a": 7.525, "b": 4.351, "c": 7.359, "beta": 112.37}, "sites": [["Ca", "2e", 0.2403, 0.25, 0.4967], ["I", "2e", 0.4848, 0.25, 0.2372], ["Br", "2e", 0.9997, 0.25, 0.7257]], "relaxed_in": "r²SCAN+rVV10", "starting_structure": "a calculated one from the Alexandria database"}, "values": {"band_gap_eV": 4.83, "gap_type": "indirect", "valence_top_at": "Γ", "conduction_bottom_at": "near k = (0.5, 0.48, −0.5)", "least_direct_gap_eV": 4.87, "least_direct_gap_at": "Γ", "band_gap_with_spin_orbit_eV": 4.54, "least_direct_gap_with_spin_orbit_eV": 4.58}, "ground_state": {"method": "r²SCAN+rVV10", "program": "dft", "energy_above_hull_meV_per_atom": 9, "band_gap_eV": 4.14, "band_gap_with_spin_orbit_eV": 3.87, "magnetic_order": "none"}, "notes_on_the_results": {"on_the_method": {"known_error": "In our tests on ten ionic halides to which it gave 4 to 6 eV, HSE06 was 1.1 to 2.6 eV narrower than the measured band gap."}}, "run_times": {"this_property": ["HSE06 single point with band energies, 2 runs (6 atoms): 7 s (45 k-points, bands at 6 k-points) and 8 s (16 k-points, bands at 1 k-point) on 16 vCPUs.", "HSE06+SOC single point with band energies (6 atoms, 16 k-points, bands at 1 k-point): 37 s on 16 vCPUs (Intel Xeon).", "Together these used 14 vCPU-minutes."]}}